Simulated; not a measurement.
{"formula": "La2Ni3Al9", "space_group": "C2/c", "property": "relaxed structure and formation energy", "method": {"name": "r²SCAN", "program": "dft", "known_error": "On alloys and other crystals with few anions or none in our tests, it missed measured formation enthalpies by 0.05 eV per atom and volumes by 1.5% on average. Its competing phases and elements may have used any of our builds. Put on one zero, their energies agreed within 0.13 meV per atom in nine of ten, but about one magnetic run in fifty ended in another state."}, "notes": ["A learned potential took the relaxation's first steps, and DFT finished it. No distortion of lower symmetry was looked for, except any that an order of spins or orbitals brings, so the crystal may be unstable against one.", "The hull is built from a list of measured and predicted phases of these elements, in the same method. Most of those were relaxed by a learned potential and then loosely by DFT, which in a few left the potential's cell as it was.", "In our tests the cohesive energies of 22 transition metals missed by 0.4 eV per atom on average, and a compound carries its elements' errors in proportion.", "The states at the Fermi level are averaged over about 0.1 eV.", "A label such as Ni1 counts that element's sites, in the structure's order.", "The formation energy is relative to double hcp La, ferromagnetic fcc Ni and fcc Al.", "Our list of phases has no other structure of this formula, so none was compared."], "values": {"formation_energy_eV_per_atom": -0.524, "energy_above_hull_meV_per_atom": 90, "cohesive_energy_eV_per_atom": 4.39, "band_gap_eV": 0.0, "states_at_fermi_level_per_eV_per_atom": 0.41, "unenhanced_sommerfeld_coefficient_mJ_per_K2_per_mol_of_atoms": 0.96, "density_g_per_cm3": 4.92, "volume_Å3_per_atom": 16.79, "magnetic_order": "none", "dimensions_of_bonding": 3, "is_polar": false, "nearest_neighbours_Å": {"Ni–Al": 2.54, "La–Al": 3.01}, "neighbours": {"La": "11 Al at 3.01 to 3.21 Å and 6 Ni at 3.44 to 3.49 Å", "Ni1 and Ni2": "8 Al at 2.54 to 2.62 Å and 4 La at 3.44 to 3.49 Å", "Al1 and Al4": "2 Ni at 2.54 to 2.60 Å, 8 Al at 2.69 to 3.19 Å and 2 La at 3.08 to 3.14 Å", "Al2 and Al5": "3 Ni at 2.56 to 2.62 Å, 5 Al at 2.68 to 2.86 Å and 3 La at 3.01 to 3.10 Å", "Al3": "3 Ni (1 at 2.55 and 2 at 2.57 Å), 8 Al at 2.63 to 3.19 Å and 2 La at 3.20 and 3.21 Å"}, "lowest_mixture_of_other_formulas": [{"formula": "LaNi2Al5", "space_group": "Immm", "share_of_atoms": 0.857, "formation_energy_eV_per_atom": -0.636, "structure_is_from": "the Materials Project"}, {"formula": "LaAl3", "space_group": "P6_3/mmc", "share_of_atoms": 0.143, "formation_energy_eV_per_atom": -0.481, "structure_is_from": "the Materials Project"}], "energy_above_that_mixture_meV_per_atom": 90}, "structure": {"cell": {"a": 13.131, "b": 7.52, "c": 10.475, "beta": 114.64}, "sites": [["La", "8f", 0.1694, 0.0846, 0.2505], ["Ni", "4c", 0.25, 0.25, 0], ["Ni", "8f", 0.0844, 0.2458, 0.5008], ["Al", "4e", 0, 0.3736, 0.25], ["Al", "8f", 0.061, 0.0861, 0.9322], ["Al", "8f", 0.096, 0.4157, 0.04], ["Al", "8f", 0.1021, 0.317, 0.7467], ["Al", "8f", 0.2247, 0.4198, 0.4334]], "relaxed_in": "r²SCAN", "before_relaxation": {"source": "a calculated one from the Alexandria database", "space_group": "C2/c", "cell": {"a": 13.188, "b": 7.564, "c": 10.539, "beta": 114.64}, "sites": [["La", "8f", 0.1691, 0.084, 0.2502], ["Ni", "4c", 0.25, 0.25, 0], ["Ni", "8f", 0.0841, 0.2461, 0.5006], ["Al", "4e", 0, 0.3733, 0.25], ["Al", "8f", 0.061, 0.086, 0.9317], ["Al", "8f", 0.0975, 0.416, 0.0442], ["Al", "8f", 0.1027, 0.3163, 0.7472], ["Al", "8f", 0.2248, 0.4193, 0.433]]}}, "notes_on_the_results": {"notes": ["No lower state came from starting with parallel or opposed spins."]}, "run_times": {"relaxation_and_ground_state": ["The learned potential PET-OMat, first guess at the structure, which DFT may not use (28 atoms): 8 s on 4 vCPUs (Intel Xeon).", "r²SCAN single point (28 atoms, 18 k-points, spin-polarised): 42 s on 4 vCPUs (Intel Xeon).", "r²SCAN single point, 10 runs: from 9 s (28 atoms, 72 k-points, light settings) to 31 s (28 atoms, 72 k-points, spin-polarised, light settings) on 16 vCPUs, summing to 2.9 min.", "r²SCAN relaxation (28 atoms, 100 k-points, 5 steps): 17 s on 16 vCPUs (AMD EPYC).", "r²SCAN single point with band energies (28 atoms, 108 k-points, bands at 154 k-points): 42 s on 16 vCPUs (Intel Xeon).", "Together these used 65 vCPU-minutes."]}}